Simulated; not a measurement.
{"formula": "RhTe6Br3", "space_group": "R-3c", "property": "band gap under pressure", "method": {"name": "r²SCAN+rVV10, from cells of slightly less and more volume with the shape and atoms relaxed, at 0 K", "program": "dft", "known_error": "In our tests of r²SCAN on nine mostly stiff crystals without moments, the gap's dE/d ln V was on average 1.0 eV from the measured one and its dE/dP 7 meV per GPa, though a soft crystal's error per GPa can be many times that."}, "notes": ["Its molecules, chains or layers are only weakly bound to one another, so the modulus, and any slope per GPa, is rough.", "The slopes leave out spin–orbit coupling, which can change them.", "The remaining notes are on the crystal's structure and ground state.", "In our tests on compounds of Rh, Ir, Pd, Pt or Au with oxygen or a halogen, the gap in r²SCAN+rVV10 was typically 30 to 50% narrower than HSE06's, which may itself be too wide.", "With spin–orbit coupling a gap in r²SCAN+rVV10 is usually too narrow, so it needn't be nearer the real one than the gap without."], "caution": "Some of these results are doubtful; see the notes after them.", "values": {"gap_slope_with_pressure_meV_per_GPa": -60.7, "gap_slope_with_log_volume_eV": 1.39, "least_direct_gap_slope_with_log_volume_eV": 0.35, "hydrostatic_bulk_modulus_GPa": 22.9}, "structure": {"cell": {"a": 14.77, "c": 9.807}, "sites": [["Rh", "6a", 0, 0, 0.25], ["Te", "36f", 0.0742, 0.1718, 0.0942], ["Br", "18e", 0.7304, 0, 0.25]], "relaxed_in": "r²SCAN+rVV10", "starting_structure": "a calculated one from the Materials Project"}, "ground_state": {"method": "r²SCAN+rVV10", "program": "dft", "energy_above_hull_meV_per_atom": 0, "band_gap_eV": 1.3, "band_gap_with_spin_orbit_eV": 1.03, "magnetic_order": "none"}, "notes_on_the_results": {"notes": ["With 2% less and more volume (steps of 0.02 in ln V), and the shape and atoms relaxed, the pressure changes by +0.50 and −0.42 GPa, which is a bulk modulus of 22.9 GPa. Each 1% of volume changes a by 0.41% and c by 0.19%.", "The r²SCAN+rVV10 gap changes by −30 meV when squeezed and by +26 meV when stretched, so dE/d ln V is 1.39 eV and dE/dP is −60.7 meV per GPa.", "The least direct gap changes by −8 meV when squeezed and by +6 meV when stretched, so its dE/d ln V is 0.35 eV and its dE/dP is −15.2 meV per GPa.", "A slope of under 1 eV in the volume is within the method's error, so even its sign is unsure.", "The remaining notes are on the crystal's structure and ground state.", "The ground state's band edges weren't searched for again with spin–orbit coupling, so its gap with that may be too wide."]}, "run_times": {"this_property": ["r²SCAN+rVV10 relaxation in a fixed cell, 7 runs (20 atoms, 4×4×4 k-mesh): from 9 s (1 step) to 24 s (5 steps) on 16 vCPUs (AMD EPYC), summing to 2.1 min.", "r²SCAN+rVV10 single point with band energies, 3 runs (20 atoms, 3×3×3 k-mesh, bands at 16 k-points): 9 to 10 s each on 16 vCPUs (AMD EPYC), summing to 29 s.", "Together these used 42 vCPU-minutes."]}}